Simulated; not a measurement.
{"formula": "BaNi2Bi2", "space_group": "I4/mmm", "property": "electric field gradients and quadrupole couplings", "method": {"name": "r²SCAN", "program": "dft", "known_error": "In our tests on 74 crystals, 83 quadrupole couplings of various elements lay typically 10% from the measured ones, and within 25% four times in five, though small ones can be far off."}, "notes": ["The gradients are for atoms at rest. Vzz is the tensor's principal value of largest size. A coupling is the size of eQVzz/h, for the isotope's tabulated quadrupole moment Q (Stone, IAEA, INDC(NDS)-0833, 2021, and for Bi arXiv:2503.19488). The gradients are calculated with harder PAW data than usual, which can change the gradients at elements other than Bi by about a tenth.", "Spin–orbit coupling is left out, which can move the gradients at and beside Bi. In our tests it moved some heavy elements' by next to nothing, and Bi's in Bi₂Se₃ by over half."], "caution": "Some of these results are doubtful; see the notes after them.", "structure": {"cell": {"a": 4.648, "c": 11.506}, "sites": [["Ba", "2a", 0, 0, 0], ["Ni", "4d", 0, 0.5, 0.25], ["Bi", "4e", 0, 0, 0.352]], "relaxed_in": "r²SCAN", "starting_structure": "a guess, made by putting other elements into another crystal's structure, and relaxing or resizing it with learned potentials"}, "values": {"sites": {"Ba": {"Vzz_1e21_V_per_m2": -3.31, "asymmetry": 0.0, "isotope": "137Ba", "quadrupole_coupling_size_MHz": 18.9, "highest_NQR_line_MHz": 9.44}, "Ni": {"Vzz_1e21_V_per_m2": null}, "Bi": {"Vzz_1e21_V_per_m2": 42.0, "asymmetry": 0.0, "Vzz_axis": "along c", "isotope": "209Bi", "quadrupole_coupling_size_MHz": 429, "highest_NQR_line_MHz": 71.4}}}, "ground_state": {"method": "r²SCAN", "program": "dft", "energy_above_hull_meV_per_atom": 140, "magnetic_order": "none"}, "notes_on_the_results": {"notes": ["In 10²¹ V/m², Vzz comes out as −0.05 (asymmetry 0.00) at Ni. That isn't given as a value, since it changes much with the k-points.", "By Löwdin's projections, Bi's p orbital along the axis of Vzz holds 1.09 electrons, and the two across it 1.26 each on average. These counts move charge from anions to cations, so they compare only between sites with like neighbours, and to about 0.03 electron. In our tests an imbalance of under 0.2 electron followed the gradient poorly.", "At Ba, a coarser mesh of k-points may change the gradient by up to a quarter, or by 0.04 × 10²¹ V/m² where it is small.", "The remaining notes are on the crystal's structure and ground state.", "Another structure of this formula, one built by analogy with a form of BaNi₂As₂, in space group C2/m, lies 36 meV per atom below the crystal."]}, "run_times": {"this_property": ["r²SCAN single point with electric field gradients, 2 runs (5 atoms, 800 eV cutoff): 31 s (1,600 k-points) and 53 s (3,200 k-points) on 4 vCPUs (AMD EPYC).", "r²SCAN single point (5 atoms, 864 k-points): 10 s on 4 vCPUs (AMD EPYC).", "Together these used 6.3 vCPU-minutes."]}}